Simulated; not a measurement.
{"series": "Loss of X from SiH2X2 as a radical, in the gas", "what_changes": "the ligand X", "about": "These values are gathered from the members' own records, and the series may have further members that aren't given here. A pair of members is compared in the methods that have both. The methods disagree on it if two put it in opposite orders, each by more than any stated margin, and it's otherwise too close to tell if one is within that margin. Signs are counted likewise. A percentage is null where the mean size is within the margin. Agreement between methods doesn't show that they're right.", "quantities": [{"quantity": "the reaction's enthalpy at 298 K, in kJ/mol", "methods_and_checks": ["Single points, in Gaussian bases, on PBE0-D3(BJ) structures, with shared vibrational and spin–orbit terms. CCSD(T) is in a triple-zeta basis, with MP2's correction to quadruple zeta. A member may never have been made. The check that follows covers only the members that are marked as within it. On 36 measured main-group bond enthalpies (nearly all to H, halogens or alkyls, and none of them to Ga or In), ωB97M-V is off by a mean of 10 kJ/mol (3.1%), and passes the marks that were set beforehand."], "members": [{"member": "SiH2Me2 (X = Me)", "note": "It's within the check.", "ωB97M-V": 383.7, "PBE0-D3(BJ)": 364.2, "r²SCAN-D4": 347.4, "ωB97M(2)": 383.0, "CCSD(T)": 373.5}, {"member": "SiH2Et2 (X = Et)", "note": "It's within the check.", "ωB97M-V": 364.5, "PBE0-D3(BJ)": 342.3, "r²SCAN-D4": 325.0, "ωB97M(2)": 365.0, "CCSD(T)": 357.5}, {"member": "SiH2(SiH3)2 (X = SiH3, silyl)", "note": "It's within the check.", "ωB97M-V": 316.8, "PBE0-D3(BJ)": 305.3, "r²SCAN-D4": 290.9, "ωB97M(2)": 315.4, "CCSD(T)": 311.1}, {"member": "SiH2F2 (X = F)", "note": "It's within the check.", "ωB97M-V": 663.0, "PBE0-D3(BJ)": 636.0, "r²SCAN-D4": 645.6, "ωB97M(2)": 660.8, "CCSD(T)": 665.2}, {"member": "SiH2Cl2 (X = Cl)", "note": "It's within the check.", "ωB97M-V": 467.4, "PBE0-D3(BJ)": 451.0, "r²SCAN-D4": 450.1, "ωB97M(2)": 463.3, "CCSD(T)": 456.4}, {"member": "SiH2Br2 (X = Br)", "note": "It's within the check.", "ωB97M-V": 380.7, "PBE0-D3(BJ)": 375.6, "r²SCAN-D4": 373.9, "ωB97M(2)": 387.2, "CCSD(T)": 382.7}, {"member": "SiH2I2 (X = I)", "note": "It's within the check.", "ωB97M-V": 292.3, "PBE0-D3(BJ)": 292.8, "r²SCAN-D4": 284.9, "ωB97M(2)": 302.0, "CCSD(T)": 296.9}, {"member": "SiH2(NHtBu)2 (X = NHtBu, tert-butylamido)", "ωB97M-V": 425.4, "PBE0-D3(BJ)": 397.9, "r²SCAN-D4": 384.5, "ωB97M(2)": 425.4, "CCSD(T)": 419.7}, {"member": "SiH2(NMe2)2 (X = NMe2, dimethylamido)", "ωB97M-V": 391.1, "PBE0-D3(BJ)": 366.0, "r²SCAN-D4": 350.3, "ωB97M(2)": 394.8, "CCSD(T)": 390.8}, {"member": "SiH2(NEt2)2 (X = NEt2, diethylamido)", "ωB97M-V": 388.8, "PBE0-D3(BJ)": 362.6, "r²SCAN-D4": 346.1, "ωB97M(2)": 391.4, "CCSD(T)": 388.7}], "agreement": {"margin": 4.0, "all methods": {"on_each_member's_sign": {"agree": 10, "disagree": 0}, "on_each_pair's_order": {"agree": 39, "disagree": 2, "too_close_to_tell": 4}}, "PBE0-D3(BJ) against ωB97M-V": {"on_each_member's_sign": {"agree": 10, "disagree": 0}, "on_each_pair's_order": {"agree": 39, "disagree": 2, "too_close_to_tell": 4}, "mean_difference": -18.0, "mean_absolute_difference_as_percent_of_the_mean_size": 4.4, "mean_absolute_difference_in_changes_between_members_as_percent_of_their_mean_size": 10.7}, "r²SCAN-D4 against ωB97M-V": {"on_each_member's_sign": {"agree": 10, "disagree": 0}, "on_each_pair's_order": {"agree": 39, "disagree": 2, "too_close_to_tell": 4}, "mean_difference": -27.5, "mean_absolute_difference_as_percent_of_the_mean_size": 6.8, "mean_absolute_difference_in_changes_between_members_as_percent_of_their_mean_size": 15.9}, "ωB97M(2) against ωB97M-V": {"on_each_member's_sign": {"agree": 10, "disagree": 0}, "on_each_pair's_order": {"agree": 43, "disagree": 0, "too_close_to_tell": 2}, "mean_difference": 1.46, "mean_absolute_difference_as_percent_of_the_mean_size": 0.8, "mean_absolute_difference_in_changes_between_members_as_percent_of_their_mean_size": 4.7}, "CCSD(T) against ωB97M-V": {"on_each_member's_sign": {"agree": 10, "disagree": 0}, "on_each_pair's_order": {"agree": 43, "disagree": 0, "too_close_to_tell": 2}, "mean_difference": -3.12, "mean_absolute_difference_as_percent_of_the_mean_size": 1.2, "mean_absolute_difference_in_changes_between_members_as_percent_of_their_mean_size": 6.2}}}, {"quantity": "the length of the bond that breaks, in Å", "methods_and_checks": ["Relaxed in PBE0-D3(BJ), in the DFT code. On 33 measured gas-phase bond lengths, PBE0-D3(BJ) is off by a mean of 0.009 Å (0.5%), and passes the marks that were set beforehand."], "members": [{"member": "SiH2Me2 (X = Me)", "PBE0-D3(BJ)": 1.871}, {"member": "SiH2Et2 (X = Et)", "PBE0-D3(BJ)": 1.879}, {"member": "SiH2(SiH3)2 (X = SiH3, silyl)", "PBE0-D3(BJ)": 2.338}, {"member": "SiH2F2 (X = F)", "PBE0-D3(BJ)": 1.586}, {"member": "SiH2Cl2 (X = Cl)", "PBE0-D3(BJ)": 2.041}, {"member": "SiH2Br2 (X = Br)", "PBE0-D3(BJ)": 2.205}, {"member": "SiH2I2 (X = I)", "PBE0-D3(BJ)": 2.431}, {"member": "SiH2(NHtBu)2 (X = NHtBu, tert-butylamido)", "PBE0-D3(BJ)": 1.719}, {"member": "SiH2(NMe2)2 (X = NMe2, dimethylamido)", "PBE0-D3(BJ)": 1.713}, {"member": "SiH2(NEt2)2 (X = NEt2, diethylamido)", "PBE0-D3(BJ)": 1.714}]}]}